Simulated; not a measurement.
{"formula": "Sr2PtHfO6", "space_group": "Fm-3m", "property": "elastic stiffness", "method": {"name": "r²SCAN, from the stresses under strains of about 1% with the atoms relaxed, at 0 K", "program": "dft", "known_error": "In our tests of r²SCAN on semiconductors and insulators without moments, the bulk modulus was typically 6% from the measured one (167 crystals), and the shear modulus 4%, mostly too high (57)."}, "notes": ["The constants are the independent ones, in Voigt's notation.", "The first three moduli are a polycrystal's, as Hill's means of Reuss's and Voigt's bounds, and they give the sound speeds and the Debye temperature. The hydrostatic bulk modulus is a single crystal's, in the limit of zero pressure. The minimum conductivity is Cahill's estimate of what vibrations alone would carry in the same solid fully disordered, at high temperature, and isn't the crystal's.", "An elastically stable crystal can still have unstable vibrations.", "The values leave out spin–orbit coupling.", "The remaining notes are on the crystal's structure and ground state.", "In our tests on compounds of Rh, Ir, Pd, Pt or Au with oxygen or a halogen, the gap in r²SCAN was typically 30 to 50% narrower than HSE06's, which may itself be too wide.", "With spin–orbit coupling a gap in r²SCAN is usually too narrow, so it needn't be nearer the real one than the gap without."], "values": {"bulk_modulus_GPa": 185, "shear_modulus_GPa": 97.0, "young_modulus_GPa": 248, "poisson_ratio": 0.28, "elastically_stable": true, "elastic_constants_GPa": {"C11": 394, "C12": 80.9, "C44": 69.7}, "density_g_per_cm3": 8.2, "hydrostatic_bulk_modulus_GPa": 185, "bulk_modulus_bounds_GPa": [185, 185], "shear_modulus_bounds_GPa": [89.5, 104], "universal_anisotropy_index": 0.83, "bulk_over_shear_modulus": 1.91, "young_moduli_along_x_y_z_GPa": [366, 366, 366], "linear_compressibilities_along_x_y_z_per_TPa": [1.8, 1.8, 1.8], "longitudinal_sound_speed_km_per_s": 6.19, "transverse_sound_speed_km_per_s": 3.44, "mean_sound_speed_km_per_s": 3.83, "debye_temperature_K": 484, "minimum_lattice_thermal_conductivity_W_per_m_K": 1.3}, "structure": {"cell": {"a": 8.053}, "sites": [["Sr", "8c", 0.25, 0.25, 0.25], ["Pt", "4a", 0, 0, 0], ["Hf", "4b", 0.5, 0.5, 0.5], ["O", "24e", 0.2469, 0, 0]], "relaxed_in": "r²SCAN", "starting_structure": "a calculated one from the Alexandria database"}, "ground_state": {"method": "r²SCAN", "program": "dft", "energy_above_hull_meV_per_atom": 17, "magnetic_order": "none"}, "notes_on_the_results": {"notes": ["The remaining notes are on the crystal's structure and ground state.", "The crystal lies 17 meV per atom above another structure of this formula, one built by analogy with a form of Sr₂FePtO₆, in space group P2_1/c."]}, "run_times": {"this_property": ["r²SCAN relaxation in a fixed cell for the elastic constants, 2 runs (10 atoms, 5×5×5 k-mesh, 3 steps): 8 to 9 s each on 4 vCPUs (AMD EPYC)."]}}